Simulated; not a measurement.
{"formula": "Ba3Ca12Mg", "space_group": "P4/mmm", "property": "Bader charges", "method": {"name": "r²SCAN, with Bader's analysis of the density", "program": "our DFT code", "known_error": "In our tests on over 100 crystals, our DFT code's and VASP's mean charges of an element differed by 0.01 e in the median, and by about 0.3 e at most, in perchlorates, where our DFT code's match a calculation with all the electrons."}, "notes": ["Sites are numbered by element in the order of the structure's list, and are given only where an element's atoms differ by 0.05 e or more.", "A Bader charge is not an oxidation state: in a salt it's usually smaller, and in an alloy it also counts how the atoms share the space.", "Our own script averages the atoms' charges, and gives any maximum of the density on a bond between two like atoms of a non-metal or metalloid to those atoms.", "Electrons between the atoms, as in an electride, count as an atom's unless the density has a maximum there."], "structure": {"cell": {"a": 6.013, "c": 20.044}, "sites": [["Ba", "1a", 0, 0, 0], ["Ba", "2g", 0, 0, 0.2696], ["Ca", "1c", 0.5, 0.5, 0], ["Ca", "1d", 0.5, 0.5, 0.5], ["Ca", "2h", 0.5, 0.5, 0.2691], ["Ca", "4i", 0, 0.5, 0.1347], ["Ca", "4i", 0, 0.5, 0.4005], ["Mg", "1b", 0, 0, 0.5]], "relaxed_in": "r²SCAN", "starting_structure": "a calculated one from the Alexandria database"}, "values": {"mean_charges_e": {"Ba": 0.62, "Ca": 0.1, "Mg": -3.1}, "charges_of_unlike_sites_e": {"Ca1": -0.13, "Ca2": -0.21, "Ca3": 0.42, "Ca4": -0.33, "Ca5": 0.52}, "mean_basin_volumes_Å3": {"Ba": 43.0, "Ca": 42.8, "Mg": 81.9}}, "ground_state": {"method": "r²SCAN", "program": "our DFT code", "energy_above_hull_meV_per_atom": 43, "magnetic_order": "none"}, "run_times": {"this_property": ["Our DFT code, r²SCAN single point with Bader charges (16 atoms, 128 k-points): 16 s on 16 vCPUs (AMD EPYC)."]}}